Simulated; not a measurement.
{"title": "Ge dissolved in Ni₃Si", "series": ["Ge in silicides, between the sites", "Ge in silicides, on a metal's site", "Ge in silicides, on a non-metal's site", "Guests in Ni₃Si, between the sites", "Guests in Ni₃Si, on the Ni site", "Guests in Ni₃Si, on the Si site"], "method": "Plane-wave PAW DFT in our DFT code, in a neutral periodic cell of the ideal crystal, of fixed size, at 0 K, with no zero-point energy or spin–orbit coupling. The learned potential PET-MAD-S 1.6 proposed starting structures, and gives none of the values. r²SCAN relaxed them with quicker settings: a 2×2×2 k-mesh, a smearing of 0.2 eV, coarser grids, larger cores for a host's late metals, and plane waves that fade out around 390 eV. r²SCAN's energies are single points at those structures, on a 7×7×7 mesh (interpolated from a coarser one) with that cutoff at 510 eV and a search for lower electronic and magnetic states, and are extrapolated from a smearing of 0.1 eV to none. PBEsol, RPBE and optB86b-vdW gave single points on the coarse mesh, with spin only where r²SCAN has moments and with those structures stretched to each one's own lattice, and take r²SCAN's correction for the mesh.", "definitions": "A solution energy is that of putting one guest atom in the crystal, and is positive where that costs energy. The guest comes from diamond-cubic Ge. A removed host atom goes to a reservoir at either of two limits. Each is where the host meets that pure element (face-centred cubic Ni; diamond-cubic Si) or, if that comes first, where the other element's vacancies cost nothing. Each method has its own limits, which are named as in r²SCAN. These are outer bounds, which ignore antisites, the host's other compounds and any that the guest would form. A relaxation volume is by how much the defect would swell a free crystal, from the cell's pressure. The strain energy is roughly what that swelling would take off the solution energy, and hasn't been taken off. A route's highest saddle includes the making of any vacancy, and so is its activation energy in equilibrium, along its easiest direction. Routes and sites that aren't listed aren't compared, and may be lower.", "known_errors": "These solution energies haven't been checked against measurements. Interstitials' barriers in compounds haven't been checked against measurements. In compounds, activation energies were on average 51% off the measured ones, and 9 of 10 were too high. That misses our mark for the values. In tests, a final mesh 1.6 times as dense moved 9 solution energies by 0.03 eV on average (0.9% of their size, and 0.06 eV at most). Cells of twice the size moved 15 solution energies by 0.05 eV on average (1.4% of their size, and 0.19 eV at most). VASP in our DFT code's place moved 9 solution energies by 0.01 eV on average (0.3% of their size, and 0.03 eV at most).", "doubts": ["Some of these results are doubtful; see the notes after them."], "host": {"name": "Ni₃Si", "structure": "Cu₃Au type", "space_group": "Pm-3m (221)", "r²SCAN lattice constants, Å": [3.464, 3.464, 3.464], "r²SCAN bulk modulus, GPa": 240, "supercell": "108 sites, at least 10.39 Å from their images", "formation energy, eV per atom": {"r²SCAN": -0.43, "PBEsol": -0.53, "RPBE": -0.43, "optB86b-vdW": -0.45}, "r²SCAN mean Bader charges, e": {"Ni": -0.16, "Si": 0.47}, "r²SCAN chemical potentials, in eV from the pure elements'": {"Ni-rich": {"Ni": 0.0, "Si": -1.74}, "Si-rich": {"Ni": -0.58, "Si": 0.0}}}, "sites": {"on the Ni site": {"solution energy, eV": {"against pure Ni": {"r²SCAN": 0.72, "PBEsol": 0.55, "RPBE": 0.67, "optB86b-vdW": 0.63}, "Ni-rich": {"r²SCAN": 0.72, "PBEsol": 0.55, "RPBE": 0.67, "optB86b-vdW": 0.63}, "Si-rich": {"r²SCAN": 0.14, "PBEsol": -0.16, "RPBE": 0.11, "optB86b-vdW": 0.03}}, "agreement": "r²SCAN, PBEsol, RPBE and optB86b-vdW put its value against pure Ni from 0.55 to 0.72 eV, a spread of 24% of r²SCAN's value.", "in r²SCAN": {"guest's nearest atoms' distances, Å": {"Ni": [2.41, 2.41, 2.41, 2.41, 2.41, 2.41, 2.41, 2.41], "Si": [2.63, 2.63, 2.63, 2.63]}, "guest's Bader charge, e": 0.13, "guest's Bader volume, Å³": 11.8, "guest's moment, μB": 0.0, "relaxation volume, Å³": 4.4, "those distances in the perfect crystal, Å": {"Si": [2.45, 2.45, 2.45, 2.45], "Ni": [2.45, 2.45, 2.45, 2.45, 2.45, 2.45, 2.45, 2.45]}, "guest's distance from the site, Å": 0.0, "largest move of a host atom, Å": 0.19, "strain energy of the fixed cell, eV": 0.01, "atoms around the guest (x y z from it, Å)": "Ni 0.00 -1.74 1.66; Ni 0.00 1.74 -1.66; Ni 0.00 1.74 1.66; Ni 0.00 -1.74 -1.66; Ni 1.74 0.00 1.66; Ni -1.74 0.00 -1.66; Ni 1.74 0.00 -1.66; Ni -1.74 0.00 1.66; Si -1.86 1.86 0.00; Si -1.86 -1.86 0.00; Si 1.86 -1.86 0.00; Si 1.86 1.86 0.00; Ni 0.00 0.00 3.43; Ni 0.00 0.00 -3.43"}}, "on the Si site": {"solution energy, eV": {"against pure Si": {"r²SCAN": 0.8, "PBEsol": 0.78, "RPBE": 0.7, "optB86b-vdW": 0.66}, "Ni-rich": {"r²SCAN": -0.94, "PBEsol": -1.34, "RPBE": -1.0, "optB86b-vdW": -1.14}, "Si-rich": {"r²SCAN": 0.8, "PBEsol": 0.78, "RPBE": 0.7, "optB86b-vdW": 0.66}}, "agreement": "r²SCAN, PBEsol, RPBE and optB86b-vdW put its value against pure Si from 0.66 to 0.80 eV, a spread of 18% of r²SCAN's value.", "in r²SCAN": {"guest's nearest atoms' distances, Å": {"Ni": [2.48, 2.48, 2.48, 2.48, 2.48, 2.48, 2.48, 2.48, 2.48, 2.48, 2.48, 2.48]}, "guest's Bader charge, e": 0.25, "guest's Bader volume, Å³": 11.9, "guest's moment, μB": -0.01, "relaxation volume, Å³": 2.5, "those distances in the perfect crystal, Å": {"Ni": [2.45, 2.45, 2.45, 2.45, 2.45, 2.45, 2.45, 2.45, 2.45, 2.45, 2.45, 2.45]}, "guest's distance from the site, Å": 0.0, "largest move of a host atom, Å": 0.03, "strain energy of the fixed cell, eV": 0.0, "atoms around the guest (x y z from it, Å)": "Ni 0.00 1.75 -1.75; Ni 1.75 0.00 1.75; Ni 1.75 0.00 -1.75; Ni 1.75 1.75 0.00; Ni 0.00 -1.75 -1.75; Ni 0.00 -1.75 1.75; Ni -1.75 0.00 -1.75; Ni -1.75 1.75 0.00; Ni -1.75 0.00 1.75; Ni 0.00 1.75 1.76; Ni 1.75 -1.75 0.00; Ni -1.75 -1.75 0.00; Si 0.00 3.47 0.00; Si 3.47 0.00 0.00; Si 0.00 0.00 -3.47; Si -3.47 0.00 0.00; Si 0.00 -3.47 0.00; Si 0.00 0.00 3.47"}}, "added, as an interstitial": {"solution energy, eV": {"r²SCAN": 3.92, "PBEsol": 3.68, "RPBE": 3.31, "optB86b-vdW": 3.44}, "agreement": "r²SCAN, PBEsol, RPBE and optB86b-vdW put it from 3.31 to 3.92 eV, a spread of 16% of r²SCAN's value.", "in r²SCAN": {"form": "The guest is on a site of Si, 0.17 Å from its centre. Empty or shared site: Ni (4.4 Å from the guest). An atom of Si (2.5 Å from the guest) stands on a site of Ni. An atom of Ni (4.1 Å from the guest) lies off the sites, 2.05 Å from an atom of Ni. An atom of Ni (4.9 Å from the guest) lies off the sites, 2.05 Å from an atom of Ni.", "guest's nearest atoms' distances, Å": {"Ni": [2.36, 2.4, 2.41, 2.41, 2.41, 2.44, 2.49, 2.51, 2.54, 2.55, 2.56], "Si": [2.54]}, "guest's Bader charge, e": 0.24, "guest's Bader volume, Å³": 11.7, "guest's moment, μB": 0.0, "relaxation volume, Å³": 22.6, "atoms around the guest (x y z from it, Å)": "Ni 1.67 -1.67 -0.01; Ni 1.62 0.12 -1.76; Ni -0.13 -1.64 -1.76; Ni 1.65 0.10 1.76; Ni -0.11 -1.65 1.76; Ni -1.89 0.09 -1.55; Ni 1.67 1.85 0.00; Ni -0.12 1.83 1.71; Si -1.90 1.68 0.17; Ni -1.88 0.07 1.71; Ni -0.19 1.91 -1.68; Ni -1.87 -1.75 0.04; Si 3.34 0.09 -0.01; Si -0.08 -3.34 -0.01; Si -0.12 0.10 3.46; Si -0.08 0.08 -3.47", "strain energy of the fixed cell, eV": 0.34}}}, "compared": {"Ni-rich": {"lowest of these sites": {"r²SCAN": "Si site", "PBEsol": "Si site", "RPBE": "Si site", "optB86b-vdW": "Si site"}, "each route's highest saddle over the guest on its lowest site, eV": {"as an interstitial": {"r²SCAN": 5.66, "PBEsol": 5.81, "RPBE": 5.01, "optB86b-vdW": 5.31}, "by Ni vacancies": {"r²SCAN": 4.04, "PBEsol": 4.37, "RPBE": 3.73, "optB86b-vdW": 4.02}}, "lowest of these routes": {"r²SCAN": "by Ni vacancies", "PBEsol": "by Ni vacancies", "RPBE": "by Ni vacancies", "optB86b-vdW": "by Ni vacancies"}}, "Si-rich": {"lowest of these sites": {"r²SCAN": "Ni site", "PBEsol": "Ni site", "RPBE": "Ni site", "optB86b-vdW": "Ni site"}, "each route's highest saddle over the guest on its lowest site, eV": {"as an interstitial": {"r²SCAN": 4.59, "PBEsol": 4.63, "RPBE": 3.9, "optB86b-vdW": 4.13}, "by Ni vacancies": {"PBEsol": 1.78, "RPBE": 1.49, "optB86b-vdW": 1.64}}, "lowest of these routes": {"r²SCAN": "by Ni vacancies", "PBEsol": "by Ni vacancies", "RPBE": "by Ni vacancies", "optB86b-vdW": "by Ni vacancies"}}}, "notes_on_the_results": {"doubts": ["The route by Ni vacancies has doubts, which its own record lists."]}, "run_times": ["r²SCAN relaxation of the perfect supercell, in our DFT code (108 atoms): 38 s on 16 vCPUs (AMD EPYC).", "r²SCAN single points at the full cutoff, on the fine mesh with a search for lower electronic states, and on the coarse mesh, in our DFT code, 8 runs (108 to 109 atoms): 39 to 80 s each on one H100.", "single points in PBEsol, RPBE, optB86b-vdW, in our DFT code, 4 runs (108 to 109 atoms): 10 to 30 s each on one H100.", "relaxations of a reference crystal or molecule in each functional, in our DFT code, 8 runs (1 to 8 atoms): 6 to 21 s each on 8 vCPUs (AMD EPYC).", "a search for single sites' forms with the learned potential PET-MAD-S 1.6, which only proposes structures, 2 runs (108 atoms): 90 to 101 s each on 4 vCPUs (AMD EPYC).", "r²SCAN relaxations of one site, in our DFT code, 2 runs (108 atoms): 50 to 61 s each on 8 vCPUs (AMD EPYC 9755).", "a search for forms and paths with the learned potential PET-MAD-S 1.6, which only proposes structures (109 atoms): 2,093 s on 8 vCPUs (AMD EPYC).", "a stretch of the search for the lowest path, which is many r²SCAN relaxations and elastic bands, in our DFT code (109 atoms): 556 s on one H100."]}